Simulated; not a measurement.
{"formula": "TiCoSb", "space_group": "F-43m", "property": "point defect", "of": {"defect": "Ge on Sb's site"}, "method": {"name": "r²SCAN supercell at one k-point, searched from several starting structures in PBEsol, corrected for its size, and set against HSE06's band edges", "program": "VASP 6.6.1, with our DFT code for the band edges and the permittivity, and pydefect 0.10.1 for the correction", "known_error": "Twenty-four acceptors' levels were 0.26 eV from measured ones on average, and mostly too deep; formation energies were 0.5 eV off for Schottky and Frenkel pairs, nearly all in halides, and a like calculation of neutral oxygen vacancies was 0.8 eV off."}, "notes": ["Charges from +1 to −1 were calculated, in a supercell of 48 atoms whose images lie 10.1 Å apart. There, at one mean-value k-point, away from Γ, VASP relaxed six defect structures with PBEsol, and then, with r²SCAN, the best at each charge that the defect held. A relaxation stops, often at its first step in the second functional, once it is predicted to gain under 4 meV more in the first or 8 meV in the second, and that gain is counted. One that runs out of steps may have up to 50 meV left. The size correction (after Kumagai and Oba) uses a static permittivity of 29.", "This method can miss carriers that trap themselves on low-spin Co in its oxides, so it may miss one on Co here, and a shallow level may in truth be deep.", "Only the nearest neighbours are listed, so longer bonds may be left out. HSE06 may make the gap of a non-magnetic compound of Co far too wide, as it does pyrite's by over 1 eV, so levels may lie nearer one edge or both than is given. The edges' error also passes into the formation energies of charged states, and of those with a shallow or localised carrier.", "The remaining notes are on the crystal's structure and ground state.", "The gap in r²SCAN is typically 20 to 30% too narrow, by our tests."], "values": {"host_band_gap_eV": 1.41, "stable_charges": [0, -1], "transition_levels": [{"charges": "0/-1", "above_valence_band_eV": 0.03, "below_conduction_band_eV": 1.38, "kind": "shallow acceptor"}], "formation_energy_with_fermi_level_at_valence_band_top_eV": {"0": 0.76, "-1": 0.79}, "formation_energy_with_fermi_level_in_mid_gap_eV": 0.08, "growth_for_these_energies": {"favours_the_defect": "most", "chemical_potentials_from_elements_at_0_K_eV": {"Ge": 0.0, "Sb": -0.26}, "in_equilibrium_with": ["solid TiCoGe from the Materials Project"]}}, "structure": {"cell": {"a": 5.853}, "sites": [["Ti", "4a", 0, 0, 0], ["Co", "4c", 0.25, 0.25, 0.25], ["Sb", "4b", 0.5, 0.5, 0.5]], "relaxed_in": "r²SCAN", "starting_structure": "a calculated one from the Materials Project"}, "ground_state": {"method": "r²SCAN", "program": "our DFT code", "energy_above_hull_meV_per_atom": 0, "magnetic_order": "none"}, "notes_on_the_results": {"notes": ["Aligned by the mean electrostatic potential, HSE06's valence-band top lies 0.24 eV below r²SCAN's, and its conduction-band bottom 0.02 eV below r²SCAN's, whose gap is 1.19 eV with the supercell's settings. These values leave out spin–orbit coupling, which narrows the ground state's gap by 0.02 eV. Unless it is said below, a deep level stays put while those edges move, so its depth changes by that edge's shift.", "The level (0/−1) is shallow: no deeper state of its hole was found by a search that began in PBEsol, and a hydrogen-like model with a calculated band mass of 1.8 free-electron masses binds it by roughly 0.028 eV.", "At a charge of −1, it has 4 Co at 2.49 Å and 6 Ti at 2.85 Å, where Sb had 4 Co at 2.53 Å and 6 Ti at 2.93 Å.", "With the Fermi level less than 0.62 eV below the conduction-band bottom its energy is below zero, so it would form until it had pushed the Fermi level back."]}, "run_times": {"this_property": ["Our DFT code, r²SCAN single point (3 atoms, 6×6×6 k-mesh): 4 s on 4 vCPUs (Intel Xeon 6975P-C).", "Our DFT code, HSE06 single point with band energies (3 atoms, 7×7×7 k-mesh, bands at 5 k-points): 44 s on 16 vCPUs (AMD EPYC).", "Our DFT code, r²SCAN single point with band energies (3 atoms, 7×7×7 k-mesh, bands at 4 k-points): 5 s on 4 vCPUs (AMD EPYC).", "Our DFT code, r²SCAN DFPT Γ-point phonons, permittivity and Born charges with their ground state (3 atoms, 7×7×7 k-mesh, further k-points of its own for the field's response): 8 s on 4 vCPUs (AMD EPYC).", "pydefect, finite-size charge corrections, 5 runs: 2 to 3 s each on 4 vCPUs (AMD EPYC), summing to 14 s.", "Its runs, timed or not, include those on the perfect crystal, and any on an element, but not those behind its hull of competing phases."]}}